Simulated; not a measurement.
{"material": "amorphous Hf₅₅Al₂₇Si₁₈ oxide", "family": "amorphous high-κ oxides", "design": {"base": "Hf", "second": "Si", "second_percent": 18, "third": "Al", "third_percent": 27, "fourth": null, "fourth_percent": 0, "nitrogen": 0}, "nominal_atomic_percent": {"Al": 9.42, "Hf": 19.2, "O": 65.1, "Si": 6.28}, "method": "One cell of this glass, which learned potentials quenched from the melt and DFT then relaxed. One cell's values scatter about the glass's. Springs kept the hot anions from pairing. So fast a quench leaves more disorder than a real glass has, and the composition may really crystallise or unmix. VASP then calculated the cells in r²SCAN+rVV10 at one k-point, without spin. A cell counts as relaxed if no force is over 0.15 eV/Å. A learned potential proposes how the ions follow a strain or a field, and directions in which it slides are pinned. That can leave one cell's modulus a fifth too high. The moduli are Voigt's averages, an upper bound. Neighbours are counted within 1.32 times the cation's usual distance to its three nearest anions, and their means are over the cations. The mean bond length averages each kind of bond's median. The formation energy is from the elements' crystals and molecules, whose runs had their own cutoff and k-meshes, with no correction. The electrons' responses are plain r²SCAN's. The spectrum is of independent electrons on a finer mesh, with the empty bands raised by HSE06's shift. Tauc's line is fitted where α is 30,000 to 200,000 per cm, and no gap is given where it ends well below the cells' lowest transitions. The index is at 633 nm, from ε∞ in a finite field, with that spectrum's dispersion.", "check_against_measurements": {"summary": "Against measurements on dense films and bulk glasses of oxides and oxynitrides, this method's mean error, and its root-mean-square error in a change, were: density 1% low and 5% (45 cases); Young's modulus 18% low and 21% (29 cases); index 1% high and 3% (34 cases); dielectric constant κ 3% low and 37% (76 cases); Tauc gap 13% low and 23% (31 cases, and 1 with no value). Over amorphous materials of all sorts, they were 1% high and 2% for 50 bond lengths, and 1% high and 13% for 53 coordination numbers. No formation energy or thermal conductivity was compared.", "properties": {"density": {"bar": "met", "least_change_taken_as_resolved": "12%"}, "Young's modulus": {"bar": "missed, with an error in a change of 21% (23% among films), against a bar of 11% and 64% for predicting no change", "least_change_taken_as_resolved": "26%"}, "refractive index": {"bar": "missed, with an error in a change of 4.1% among films, against a bar of 3.5% and 19% for predicting no change", "least_change_taken_as_resolved": "7%"}, "dielectric constant κ": {"bar": "missed, with an error in a change of 37% (45% among films), against a bar of 15% and 90% for predicting no change", "least_change_taken_as_resolved": "57%"}, "Tauc gap": {"bar": "missed, with an error in a change of 23%, against a bar of 9% and 39% for predicting no change", "least_change_taken_as_resolved": "26%"}, "mean bond length": {"bar": "missed, with an error in a change of 2.7% among films, against a bar of 2% and 22% for predicting no change", "least_change_taken_as_resolved": "4%"}, "mean coordination number": {"bar": "missed, with an error in a change of 13% (15% among films), against a bar of 10% and 69% for predicting no change", "least_change_taken_as_resolved": "17%"}}}, "atoms_in_the_cell": {"Al": 10, "Hf": 19, "O": 65, "Si": 6}, "density_g_per_cm3": 6.705, "youngs_modulus_gpa": 149.736, "mean_coordination": 5.629, "mean_bond_length_angstrom": 1.988, "formation_energy_ev_per_atom": -3.436, "static_dielectric_constant": 13.035, "refractive_index": 1.886, "tauc_gap_ev": 5.758, "bulk_modulus_gpa": 126.72, "shear_modulus_gpa": 57.455, "electronic_dielectric_constant": 3.475, "hse06_gap_between_levels_at_gamma_ev": 5.584, "failures": [], "structure_from_the_learned_potential": {"cubic_cell_side_angstrom": 10.642, "positions_angstrom": {"Al": [[5.206, 0.962, 9.283], [1.669, 5.87, 7.889], [7.396, 0.7, 7.92], [5.684, 8.482, 8.852], [4.318, 4.659, 3.68], [7.298, 1.684, 5.086], [8.25, 1.308, 0.537], [4.153, 1.677, 4.658], [7.371, 5.91, 3.654], [2.035, 10.519, 2.604]], "Hf": [[8.005, 7.047, 0.212], [2.254, 7.708, 2.934], [5.176, 6.175, 1.06], [5.015, 3.439, 6.823], [2.253, 8.589, 7.729], [4.535, 6.921, 5.711], [2.784, 10.361, 10.306], [10.297, 5.413, 2.982], [1.457, 2.77, 3.968], [2.306, 5.32, 0.69], [1.059, 2.298, 0.889], [10.104, 7.213, 5.574], [1.274, 10.464, 5.37], [0.462, 7.917, 0.047], [7.346, 6.401, 7.191], [10.313, 0.583, 9.054], [10.017, 3.59, 6.496], [7.082, 3.585, 9.496], [2.023, 2.106, 7.713]], "O": [[6.445, 4.617, 7.827], [0.611, 1.494, 2.721], [3.369, 7.114, 1.201], [6.095, 4.291, 3.145], [3.57, 3.509, 8.345], [4.141, 5.24, 10.101], [2.771, 3.31, 0.212], [5.973, 8.226, 0.086], [0.87, 6.685, 4.218], [9.812, 6.523, 9.657], [5.207, 8.558, 4.835], [4.852, 10.604, 0.215], [5.972, 9.25, 2.423], [1.458, 1.313, 9.72], [3.478, 2.055, 6.299], [5.197, 0.439, 4.065], [2.64, 9.093, 5.886], [1.21, 4.251, 7.41], [3.64, 6.483, 3.859], [3.443, 3.125, 3.816], [6.58, 6.196, 5.248], [5.588, 7.497, 7.368], [7.391, 10.509, 0.73], [0.656, 7.283, 7.24], [8.381, 2.567, 6.174], [8.931, 4.186, 9.158], [3.559, 0.903, 8.775], [8.276, 8.091, 6.354], [8.985, 6.732, 3.896], [5.743, 2.453, 5.292], [3.506, 9.372, 2.94], [10.045, 9.508, 5.57], [0.815, 1.968, 5.751], [6.684, 5.286, 10.53], [5.268, 2.669, 10.214], [1.194, 4.04, 2.254], [7.424, 7.463, 8.946], [8.112, 1.555, 9.386], [1.735, 6.455, 9.618], [7.511, 0.119, 6.019], [2.587, 0.94, 1.288], [3.069, 6.71, 7.176], [4.43, 4.829, 5.539], [0.99, 9.358, 9.365], [9.993, 1.186, 0.391], [1.33, 0.051, 7.413], [9.215, 5.583, 6.522], [0.051, 4.137, 4.614], [6.13, 2.001, 8.006], [8.452, 4.425, 3.239], [1.69, 9.193, 1.168], [6.871, 6.678, 2.095], [7.61, 2.891, 1.07], [10.488, 2.19, 8.019], [6.193, 10.202, 8.607], [3.991, 4.835, 1.926], [8.906, 10.222, 7.903], [9.327, 8.443, 0.656], [0.553, 4.163, 10.452], [2.55, 0.846, 4.146], [9.226, 5.38, 1.045], [7.627, 1.919, 3.402], [1.099, 9.364, 3.633], [0.903, 6.601, 1.657], [3.775, 8.842, 9.055]], "Si": [[4.97, 9.568, 3.644], [6.04, 9.7, 0.902], [4.002, 3.635, 9.903], [8.657, 9.646, 6.39], [7.381, 3.328, 2.675], [9.851, 4.991, 10.21]]}}, "structure_relaxed_by_dft": {"cubic_cell_side_angstrom": 10.644, "positions_angstrom": {"Al": [[5.203, 0.955, 9.274], [1.669, 5.874, 7.89], [7.398, 0.7, 7.921], [5.689, 8.476, 8.847], [4.319, 4.671, 3.686], [7.294, 1.69, 5.091], [8.254, 1.315, 0.539], [4.153, 1.679, 4.665], [7.377, 5.92, 3.66], [2.023, 10.538, 2.605]], "Hf": [[7.999, 7.04, 0.212], [2.253, 7.725, 2.936], [5.173, 6.171, 1.069], [5.011, 3.446, 6.832], [2.243, 8.599, 7.736], [4.536, 6.927, 5.716], [2.778, 10.364, 10.311], [10.307, 5.41, 2.987], [1.464, 2.773, 3.968], [2.304, 5.321, 0.697], [1.062, 2.294, 0.887], [10.111, 7.227, 5.574], [1.268, 10.475, 5.373], [0.458, 7.913, 0.055], [7.356, 6.391, 7.193], [10.312, 0.583, 9.05], [10.027, 3.591, 6.499], [7.089, 3.585, 9.49], [2.022, 2.104, 7.723]], "O": [[6.435, 4.615, 7.83], [0.634, 1.467, 2.72], [3.357, 7.115, 1.194], [6.097, 4.307, 3.14], [3.568, 3.506, 8.357], [4.146, 5.237, 10.115], [2.775, 3.305, 0.224], [5.978, 8.224, 0.084], [0.873, 6.691, 4.213], [9.811, 6.524, 9.657], [5.212, 8.564, 4.835], [4.847, 10.6, 0.209], [5.972, 9.249, 2.418], [1.455, 1.312, 9.722], [3.477, 2.048, 6.306], [5.201, 0.449, 4.06], [2.636, 9.097, 5.885], [1.216, 4.251, 7.409], [3.652, 6.492, 3.845], [3.443, 3.138, 3.836], [6.582, 6.198, 5.252], [5.587, 7.487, 7.369], [7.39, 10.518, 0.718], [0.653, 7.284, 7.243], [8.381, 2.566, 6.183], [8.94, 4.183, 9.148], [3.552, 0.9, 8.777], [8.274, 8.086, 6.359], [8.992, 6.726, 3.908], [5.741, 2.464, 5.295], [3.503, 9.386, 2.943], [10.049, 9.504, 5.574], [0.807, 1.968, 5.749], [6.691, 5.284, 10.528], [5.278, 2.662, 10.213], [1.182, 4.031, 2.255], [7.422, 7.459, 8.941], [8.116, 1.554, 9.385], [1.728, 6.458, 9.617], [7.512, 0.12, 6.016], [2.595, 0.94, 1.283], [3.065, 6.716, 7.174], [4.432, 4.84, 5.543], [0.998, 9.36, 9.376], [9.996, 1.208, 0.386], [1.317, 0.048, 7.422], [9.22, 5.585, 6.525], [0.06, 4.142, 4.617], [6.128, 1.998, 8.002], [8.458, 4.431, 3.236], [1.69, 9.192, 1.18], [6.881, 6.675, 2.094], [7.611, 2.898, 1.067], [10.492, 2.192, 8.018], [6.197, 10.201, 8.61], [3.98, 4.832, 1.932], [8.909, 10.219, 7.901], [9.326, 8.434, 0.663], [0.561, 4.161, 10.454], [2.557, 0.854, 4.149], [9.239, 5.377, 1.046], [7.633, 1.928, 3.407], [1.099, 9.376, 3.64], [0.906, 6.602, 1.66], [3.784, 8.844, 9.043]], "Si": [[4.972, 9.576, 3.644], [6.042, 9.702, 0.896], [4.006, 3.626, 9.915], [8.653, 9.642, 6.386], [7.38, 3.336, 2.674], [9.859, 4.988, 10.208]]}}, "run_times": ["melt and quench on the learned potential PET-MAD-S 1.6 (with VASP's single points, to correct its pressure), 6 runs (98 to 103 atoms): 6,180 to 8,304 s each on 4 vCPUs (AMD EPYC, Intel Xeon).", "r²SCAN+rVV10 relaxation in VASP, 6 runs (98 to 103 atoms): 205 to 1,053 s each on 16 vCPUs (AMD EPYC, Intel Xeon).", "r²SCAN response to a field in VASP, 4 runs (98 to 103 atoms): 670 to 2,163 s each on 16 vCPUs (AMD EPYC, Intel Xeon).", "r²SCAN+rVV10 force constants in VASP, 4 runs (98 to 103 atoms): 436 to 2,237 s each on 16 vCPUs (AMD EPYC).", "r²SCAN+rVV10 elastic constants in VASP, 6 runs (98 to 103 atoms): 755 to 1,160 s each on 16 vCPUs (AMD EPYC, Intel Xeon).", "HSE06 levels in VASP, 4 runs (98 to 103 atoms): 125 to 277 s each on 16 vCPUs (AMD EPYC, Intel Xeon).", "r²SCAN optical spectrum in VASP, 4 runs (98 to 103 atoms): 457 to 801 s each on 16 vCPUs (AMD EPYC, Intel Xeon)."]}